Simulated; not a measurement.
{"step": "HCO* → CO* + H*", "face": "TaSi₂(10-12)", "about": "Part of a network of reactions for the thermal atomic layer deposition of TaSi2 on itself. The slab was cut from the crystal at rev-vdW-DF2's lattice (a = 4.800, c = 6.586 Å), and is 7.6 Å thick, with its lowest 52% of atoms held and Si outermost. In rev-vdW-DF2 it had the lowest surface energy of 24 endings of 6 low-index faces that aren't polar, each in its smallest cell, at chemical potentials midway between those of the film's equilibria with its two neighbouring solids. In rev-vdW-DF2's tests of this slab with Cl, CO and an adatom, a finer k-mesh than the energies' moved an energy of adsorption by up to 0.009 eV (0.6%), a wider cell (where the site was the same) by 0.01 eV (0.7%), and more held layers by 0.06 eV (3.8%), where the percentages are of those energies' mean size.", "method": "Plane-wave PAW DFT in our DFT code. rev-vdW-DF2 made the structures and vibrations, from starts that learned potentials proposed, and r²SCAN+rVV10, optB88-vdW and RPBE are single points on those structures. optB88-vdW is close kin to rev-vdW-DF2, so their agreement shows little, and RPBE has no dispersion, so it binds large fragments too weakly. A star marks what is adsorbed. Each fragment is alone in its cell on a clean face, where a film that grows is crowded and rough. Energies are electronic, with no zero-point energy unless they say so. The slab is Ta27Si60, with its lowest 45 atoms held, in a cell of 1.53 nm² by 22.5 Å, with a dipole correction. Its k-mesh is 2×2 shifted for structures and 3×3 shifted for energies, which are extrapolated from a Gaussian smearing of 0.2 eV. Each energy had a search for lower electronic states. rev-vdW-DF2's also tested for a magnet, and the other methods have spin only where it found one. Wavenumbers are with the slab held still, so by the reduced mass the stretch of a bond to one of its atoms is too low, by up to about half where that atom is much the lighter. Reactants and products are each at their lowest found, and apart, from runs that aren't among those timed here. Atoms count as bonded within 1.22 times the sum of their covalent radii plus 0.1 Å, and hollows of different stacking aren't told apart.", "search": "The learned potential PET-MAD began 18 scans and 40 guesses with the bonds half made, and refined the lowest, which it also tried at 24 other places. Another learned potential climbed from 32 copies of the lowest tops. DFT tried 2 of the lowest paths, and a lower one may exist. Moves between sites and conformers are taken to be faster than the step. One calculator jumped between all these structures, which is the likely cause of any warning on its trajectory's energy.", "known_errors": ["Against 15 barriers of small molecules on Ru, Rh, Ir and NiAl, derived from measurements (three are those of functionals that match molecular beams, one of them RPBE), the mean absolute error was 0.41 eV (46% of the mean size) in rev-vdW-DF2, 0.50 (55%) in r²SCAN+rVV10, 0.35 (39%) in optB88-vdW and 0.16 (18%) in RPBE. On average rev-vdW-DF2 put the 7 from the gas 0.56 eV (77%) too low, the 5 splittings on the surface 0.29 eV (31%) too low and the 3 recombinations 0.28 eV (22%) too high. In rev-vdW-DF2, 29 differences between them of over 0.2 eV (0.87 on average) were 58% off, and 86% had the right sign. So rev-vdW-DF2 missed our pass mark (0.2 eV and 25%, with differences under 50% off and 85% right in sign). RPBE met it. Trends between faces are barely tested. No measured case had a halogen, a precursor or a large ligand, or was on Mo or a silicide.", "A random 162 steps were searched again on PET-MAD alone, about three times as hard and from another seed. In rev-vdW-DF2 its top was over 0.1 eV lower (about 14% of a typical barrier) in 24, and that much higher in 11. Only 10 of the lower ones were converged saddles that lead to the products, and those were at most 0.5 eV lower.", "As a test of the program alone, VASP made r²SCAN+rVV10 single points on the same structures for 1099 steps of smaller fragments without spin. Its barriers differed from our DFT code's by a mean 0.004 eV (0.6% of their mean size), and by at most 0.03."], "outcome": "The top is a saddle that was converged on DFT's forces, with a negative curvature along its mode. DFT relaxations from its two sides gave the structures before and after it. Those could stop at 0.05 eV/Å, so either may be a shelf and no true minimum.", "top_above_the_reactants_eV": {"rev-vdW-DF2": 0.84, "r²SCAN+rVV10": 0.92, "optB88-vdW": 0.86, "RPBE": 0.82, "range": "0.10 eV, 12% of their mean size (0.08 eV without RPBE)"}, "reaction_energy_eV": {"rev-vdW-DF2": -0.15, "r²SCAN+rVV10": -0.17, "optB88-vdW": -0.13, "RPBE": -0.46, "range": "0.33 eV, 145% of their mean size (0.04 eV without RPBE)", "signs": "agree"}, "rates": {"about": "By transition-state theory, at kT/h over the highest in free energy of the top and the two sides, with no tunnelling, diffusion or count of equivalent paths. Where two fragments meet, a constant is per site, and is to be multiplied by both coverages. The adsorbate's atoms vibrate harmonically on a rigid slab, with imaginary modes and those under 50 cm⁻¹ raised to that, which understates the entropy of what is loosely bound.", "°C": [200, 300, 400], "forward": {"rev-vdW-DF2_zero_point_change_to_the_top_eV": -0.15, "rev-vdW-DF2_prefactor_over_the_top_at_300_°C_per_s": "2.0e+13", "log10_rate_constant_per_s": {"rev-vdW-DF2": [5.8, 7.2, 8.2], "r²SCAN+rVV10": [4.9, 6.5, 7.6], "optB88-vdW": [5.6, 7.0, 8.0], "RPBE": [6.1, 7.4, 8.4], "range": [1.2, 0.9, 0.8], "range_without_RPBE": [0.9, 0.7, 0.6]}}, "backward": {"rev-vdW-DF2_zero_point_change_to_the_top_eV": -0.05, "rev-vdW-DF2_prefactor_over_the_top_at_300_°C_per_s": "9.3e+11", "log10_rate_constant_per_s": {"rev-vdW-DF2": [2.0, 3.8, 5.0], "r²SCAN+rVV10": [0.9, 2.8, 4.2], "optB88-vdW": [1.9, 3.7, 5.0], "RPBE": [-1.1, 1.2, 2.8], "range": [3.1, 2.6, 2.2], "range_without_RPBE": [1.1, 1.0, 0.8]}}}, "in_rev-vdW-DF2": {"apart": {"HCO*": "C to 1 Si and 1 Ta; O to 1 Si and 1 Ta", "CO*": "C to 1 Ta", "H*": "H to 1 Si and 1 Ta"}, "along_the_path": {"before": {"eV_against_the_top_on_the_structures_mesh": -0.71, "parting_C1–H2_Å": 1.1, "bonded": "C to 1 Si and 2 Ta; O to 1 Ta"}, "top": {"eV_against_the_top_on_the_structures_mesh": 0.0, "parting_C1–H2_Å": 1.67, "bonded": "C to 1 Si and 2 Ta; H to 1 Ta; O to 1 Ta"}, "after": {"eV_against_the_top_on_the_structures_mesh": -0.28, "parting_C1–H2_Å": 2.44, "bonded": "C to 1 Si and 2 Ta; H to 1 Si and 1 Ta; O to 1 Ta"}}, "at_the_top": {"bonds_to_the_slab_Å": {"C1–Si(s)": [1.99], "C1–Ta(s)": [2.13, 2.35], "H2–Ta(s)": [1.85], "O3–Ta(s)": [2.12]}, "own_bonds_Å": {"C1–O3": 1.29}, "bader_charge_e": -1.5, "bader_charges_e": {"C1": -0.23, "H2": -0.18, "O3": -1.09}, "work_function_eV": {"clean": 4.94, "with_it": 4.92}, "d_band_centre_of_the_bonded_atoms_when_clean_eV": 0.59, "largest_move_of_a_slab_atom_Å": 1.11, "wavenumbers_cm-1": "903i 184 339 362 390 446 634 1288 1616", "structure_Å": "C1 0.00 0.00 0.07; H2 -0.22 1.66 0.08; O3 1.07 -0.20 0.75; Ta(s) -1.00 1.06 -1.50; Ta(s) 2.01 -0.07 -1.15; Si(s) -1.45 -1.36 -0.06"}}, "notes_on_the_results": {"doubts": ["The top moves an atom of the slab by 1.11 Å, so it doesn't simply lie on the face as that was cut."]}, "run_times": ["a search for a fragment's poses with the learned potential PET-MAD (90 atoms): 199 s on 16 vCPUs (AMD EPYC).", "a search for a step's saddles with the learned potential PET-MAD (90 atoms): 813 s on 16 vCPUs (AMD EPYC).", "rev-vdW-DF2 search for a saddle and its ends in our DFT code, with the learned potential PET-MAD choosing the steps (90 atoms): 663 s on 16 vCPUs (AMD EPYC).", "rev-vdW-DF2 relaxation of a slab in our DFT code (87 atoms): 36 s on 16 vCPUs (AMD EPYC).", "rev-vdW-DF2 single point on a slab in our DFT code, with a search for lower electronic states, 3 runs (87 to 90 atoms): 24 to 279 s each on 16 vCPUs (AMD EPYC).", "r²SCAN+rVV10 single point on a slab in our DFT code, with a search for lower electronic states, 2 runs (87 to 90 atoms): 109 to 217 s each on 16 vCPUs (AMD EPYC).", "optB88-vdW single point on a slab in our DFT code, with a search for lower electronic states, 2 runs (87 to 90 atoms): 45 to 225 s each on 16 vCPUs (AMD EPYC, Intel Xeon).", "RPBE single point on a slab in our DFT code, with a search for lower electronic states, 2 runs (87 to 90 atoms): 39 to 48 s each on 16 vCPUs (AMD EPYC).", "searches for saddles and their ends with a learned potential, and not DFT (90 atoms): 20 s on one shared H100.", "rev-vdW-DF2 force constants of an adsorbate by finite differences in our DFT code (90 atoms): 995 s on 16 vCPUs (Intel Xeon)."]}